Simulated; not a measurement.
{"formula": "Bi2Cu5B4O14", "space_group": "P-1", "property": "electric field gradients and quadrupole couplings", "method": {"name": "r²SCAN", "program": "dft", "known_error": "In our tests on 74 crystals, none a known magnet or with a U, 83 quadrupole couplings lay typically 10% from the measured ones, but small ones can be far off, and in four salts with nearly degenerate d orbitals Fe's Mössbauer splittings were mostly 1.6 to 3 times too large."}, "notes": ["The gradients are for atoms at rest. Vzz is the tensor's principal value of largest size. A coupling is the size of eQVzz/h, for the isotope's tabulated quadrupole moment Q (Stone, IAEA, INDC(NDS)-0833, 2021, and for Bi arXiv:2503.19488). A site's number counts its element's sites in the structure's order. The gradients are calculated with harder PAW data than usual, which can change the gradients at elements other than Bi by about a tenth.", "Spin–orbit coupling is left out, which can move the gradients at and beside Bi. In our tests it moved some heavy elements' by next to nothing, and Bi's in Bi₂Se₃ by over half.", "The gradients are those of the magnetic state, whose order, uneven filling of the orbitals or slight distortion can give a site a gradient or an asymmetry that the structure's symmetry forbids. Where it makes a site's atoms differ, the largest is given. An NQR line leaves out the hyperfine field of that order, which would split it.", "The remaining notes are on the crystal's structure and ground state.", "r²SCAN binds monovalent Cu in oxides too weakly against divalent Cu and the metal, by about 0.1 eV for each Cu atom in our test against measurement. So it makes Cu₂O unstable against CuO and Cu, though the real one is stable.", "r²SCAN can choose the wrong magnetic order, or give one to a crystal that really has none."], "caution": "The crystal's structure or ground state is in some doubt; see the notes after the results.", "structure": {"cell": {"a": 3.525, "b": 9.123, "c": 10.129, "alpha": 68.03, "beta": 81.93, "gamma": 83.18}, "sites": [["Bi", "2i", 0.0104, 0.3551, 0.3275], ["Cu", "1a", 0, 0, 0], ["Cu", "1e", 0.5, 0.5, 0], ["Cu", "1f", 0.5, 0, 0.5], ["Cu", "2i", 0.4494, 0.8216, 0.8475], ["B", "2i", 0.0124, 0.8663, 0.3087], ["B", "2i", 0.3672, 0.7053, 0.1683], ["O", "2i", 0.0663, 0.1273, 0.5585], ["O", "2i", 0.1023, 0.0116, 0.8086], ["O", "2i", 0.1454, 0.3431, 0.118], ["O", "2i", 0.215, 0.7298, 0.294], ["O", "2i", 0.3874, 0.8276, 0.0399], ["O", "2i", 0.4426, 0.8031, 0.6648], ["O", "2i", 0.4905, 0.5534, 0.178]], "relaxed_in": "r²SCAN", "starting_structure": "a calculated one from the Open Quantum Materials Database"}, "values": {"sites": {"Bi": {"Vzz_1e21_V_per_m2": -66.8, "asymmetry": 0.21, "Vzz_axis": "at 20° to its shortest bond (to O)", "isotope": "209Bi", "quadrupole_coupling_size_MHz": 682, "highest_NQR_line_MHz": 113}, "Cu1": {"Vzz_1e21_V_per_m2": -8.7, "asymmetry": 0.09, "isotope": "63Cu", "quadrupole_coupling_size_MHz": 46.3, "highest_NQR_line_MHz": 23.2}, "Cu2": {"Vzz_1e21_V_per_m2": -9.42, "asymmetry": 0.16, "isotope": "63Cu", "quadrupole_coupling_size_MHz": 50.1, "highest_NQR_line_MHz": 25.2}, "Cu3": {"Vzz_1e21_V_per_m2": -10.9, "asymmetry": 0.18, "isotope": "63Cu", "quadrupole_coupling_size_MHz": 58.1, "highest_NQR_line_MHz": 29.2}, "Cu4": {"Vzz_1e21_V_per_m2": -8.21, "asymmetry": 0.09, "isotope": "63Cu", "quadrupole_coupling_size_MHz": 43.6, "highest_NQR_line_MHz": 21.9}, "B1": {"Vzz_1e21_V_per_m2": 2.93, "asymmetry": 0.29, "isotope": "11B", "quadrupole_coupling_size_MHz": 2.88, "highest_NQR_line_MHz": 1.46}, "B2": {"Vzz_1e21_V_per_m2": 3.0, "asymmetry": 0.18, "isotope": "11B", "quadrupole_coupling_size_MHz": 2.94, "highest_NQR_line_MHz": 1.48}, "O1": {"Vzz_1e21_V_per_m2": 4.88, "asymmetry": 0.59, "isotope": "17O", "quadrupole_coupling_size_MHz": 3.02, "highest_NQR_line_MHz": 0.855}, "O2": {"Vzz_1e21_V_per_m2": 5.42, "asymmetry": 0.55, "isotope": "17O", "quadrupole_coupling_size_MHz": 3.35, "highest_NQR_line_MHz": 0.955}, "O3": {"Vzz_1e21_V_per_m2": 4.43, "asymmetry": 0.73, "isotope": "17O", "quadrupole_coupling_size_MHz": 2.74, "highest_NQR_line_MHz": 0.759}, "O4": {"Vzz_1e21_V_per_m2": 8.95, "asymmetry": 0.4, "isotope": "17O", "quadrupole_coupling_size_MHz": 5.54, "highest_NQR_line_MHz": 1.61}, "O5": {"Vzz_1e21_V_per_m2": 4.93, "asymmetry": 0.65, "isotope": "17O", "quadrupole_coupling_size_MHz": 3.05, "highest_NQR_line_MHz": 0.855}, "O6": {"Vzz_1e21_V_per_m2": 2.1, "asymmetry": 0.79, "isotope": "17O", "quadrupole_coupling_size_MHz": 1.3, "highest_NQR_line_MHz": 0.356}, "O7": {"Vzz_1e21_V_per_m2": 4.19, "asymmetry": 0.71, "isotope": "17O", "quadrupole_coupling_size_MHz": 2.59, "highest_NQR_line_MHz": 0.719}}}, "ground_state": {"method": "r²SCAN", "program": "dft", "energy_above_hull_meV_per_atom": 28, "magnetic_order": "ferrimagnetic"}, "notes_on_the_results": {"notes": ["By Löwdin's projections, Bi's p orbital along the axis of Vzz holds 0.68 electrons, and the two across it 0.51 each on average. These counts move charge from anions to cations, so they compare only between sites with like neighbours, and to about 0.03 electron. In our tests an imbalance of under 0.2 electron followed the gradient poorly.", "The remaining notes are on the crystal's structure and ground state.", "The crystal's relaxation began in space group P1 with 25 atoms in the primitive cell, and ended within 0.03 Å of the higher symmetry of space group P-1.", "Without a U, the gap in r²SCAN of a compound with moments on an open d shell can be several times too narrow."]}, "run_times": {"this_property": ["r²SCAN single point with electric field gradients (25 atoms, 144 k-points, spin-polarised, 800 eV cutoff): 6.4 min on 16 vCPUs (Intel Xeon).", "r²SCAN single point (25 atoms, 144 k-points, spin-polarised): 2.1 min on 16 vCPUs (AMD EPYC).", "Together these used 2.3 vCPU-hours."]}}